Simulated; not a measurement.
{"formula": "HgC12N6H8Br2", "space_group": "P-1", "property": "band gap", "method": {"name": "HSE06, without phonons or spin–orbit coupling, but for the values that name the coupling", "program": "dft", "known_error": "In our tests on 150 semiconductors to which it gave 1 to 4 eV, HSE06 missed the measured gap by 0.3 eV on average, and was up to about 1 eV too narrow in ionic ones."}, "notes": ["HSE06's band edges were sought on its k-mesh, at points where the ground state's bands lie at or near their edges, and where its own levels pointed to a narrower gap. So a place that symmetry doesn't fix is usually taken from those bands, and is only rough.", "The change that spin–orbit coupling makes to the gap is from HSE06 made self-consistent with it.", "Coordinates of k are in the reciprocal axes of the conventional cell."], "values": {"band_gap_eV": 2.54, "gap_type": "indirect, but nearly direct", "valence_top_at": "zone-boundary point k = (0.5, 0, 0)", "conduction_bottom_at": "near k = (0.49, −0.23, 0.1)", "least_direct_gap_eV": 2.55, "least_direct_gap_at": "zone-boundary point k = (0.5, 0, 0)", "band_gap_with_spin_orbit_eV": 2.51, "least_direct_gap_with_spin_orbit_eV": 2.53}, "structure": {"cell": {"a": 7.424, "b": 7.664, "c": 7.414, "alpha": 114.87, "beta": 92.88, "gamma": 109.2}, "sites": [["Hg", "1a", 0, 0, 0], ["C", "2i", 0.1505, 0.5072, 0.4194], ["C", "2i", 0.3263, 0.5156, 0.3344], ["C", "2i", 0.3436, 0.486, 0.8101], ["C", "2i", 0.3441, 0.2986, 0.6652], ["C", "2i", 0.4886, 0.703, 0.4099], ["C", "2i", 0.4871, 0.3349, 0.1221], ["N", "2i", 0.0037, 0.3211, 0.3566], ["N", "2i", 0.1489, 0.6869, 0.5625], ["N", "2i", 0.3252, 0.3353, 0.1908], ["H", "2i", 0.216, 0.4944, 0.8724], ["H", "2i", 0.2153, 0.1555, 0.6087], ["H", "2i", 0.4844, 0.8446, 0.5277], ["H", "2i", 0.482, 0.1858, 0.0073], ["Br", "2i", 0.1383, 0.8291, 0.1652]], "relaxed_in": "r²SCAN+rVV10", "starting_structure": "a measured one from the Crystallography Open Database"}, "ground_state": {"method": "r²SCAN+rVV10", "program": "dft", "energy_above_hull_meV_per_atom": 337, "band_gap_eV": 1.36, "band_gap_with_spin_orbit_eV": 1.34, "magnetic_order": "none"}, "notes_on_the_results": {"notes": ["At their nearest, the two edges' k-points lie 0.21 Å⁻¹ apart.", "The remaining notes are on the crystal's structure and ground state.", "Its volume ends 6% smaller and its cell's c ends 6% shorter than in the measured structure from which it began. The calculation leaves out thermal and zero-point expansion."]}, "run_times": {"this_property": ["HSE06 single point with band energies (29 atoms, 48 k-points, bands at 5 k-points): 36 s on 32 vCPUs (AMD EPYC).", "HSE06 single point with band energies (29 atoms, 18 k-points, bands at 2 k-points): 22 s on 16 vCPUs (AMD EPYC).", "HSE06+SOC single point with band energies (29 atoms, 18 k-points, bands at 2 k-points): 1.7 min on 16 vCPUs (AMD EPYC).", "Together these used 52 vCPU-minutes."]}}